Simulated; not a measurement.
{"formula": "LaRuPF", "space_group": "P4/nmm", "property": "orbital make-up of the electronic states", "method": {"name": "r²SCAN, with Löwdin's projections of the states", "program": "our DFT code", "known_error": "In our tests on 61 crystals, our DFT code and VASP agreed within 0.05 eV on a centre and 1 point on a share nine times in ten, but another choice of orbitals often changes a share by 10 to 60% of itself, and typically moves a centre by 0.1 eV, or by 0.3 for an early metal's d and 0.7 for a metal's p."}, "notes": ["Our DFT code projects the states on free atoms' orbitals, made orthogonal by Löwdin's method, and our own script averages over energy, so counts and shares are approximate.", "A shell's centre is the mean energy of the middle 80% of its filled states, over all its element's atoms, and its marks are the means around their 10% and 90% points. Its count includes its share of the bonds, so a formally empty shell has one too.", "What a shell has below the lowest energy that is counted, as in the 2s bands of N, O and F, is left out, so its count can be short.", "Energies are from the Fermi level, and states are counted down to −12 eV. A shell may have gaps between its marks, so its centre is a mean and needn't be a level. Weight in a distant band can pull a mark far out, and the centre too.", "Densities of states are of both spins, and are converged to about 5%, except beside narrow peaks and in dips. Those at the Fermi level are averaged over about 0.1 eV, so beside a steep edge they take in its tail.", "The rest of the states lies in shells that aren't named, such as most elements' outer s, or in no orbital, as between the atoms. Most metals' empty p shells aren't projected on, so their neighbours' counts and shares take in part of that weight.", "The d shell of La is wide enough to take in part of the neighbours' states, so its weight in the filled states and at the Fermi level can be too high.", "The f shell of La is empty in the free atom, so its count is mixed in from other states, and its weight in the filled states and at the Fermi level depends much on the projection."], "caution": "The crystal's structure or ground state is in some doubt; see the notes after the results.", "structure": {"origin_choice": 2, "cell": {"a": 4.029, "c": 8.427}, "sites": [["La", "2c", 0.25, 0.25, 0.3096], ["Ru", "2a", 0.75, 0.25, 0], ["P", "2c", 0.25, 0.25, 0.859], ["F", "2b", 0.75, 0.25, 0.5]], "relaxed_in": "r²SCAN", "starting_structure": "a calculated one from the Alexandria database"}, "values": {"filled_shells": {"La 5d": {"electrons_per_atom": 1.6, "centre_eV": -3.93, "lower_mark_eV": -9.0, "upper_mark_eV": -0.2}, "La 4f": {"electrons_per_atom": 0.2, "centre_eV": -2.82, "lower_mark_eV": -7.8, "upper_mark_eV": -0.1}, "Ru 4d": {"electrons_per_atom": 7.4, "centre_eV": -3.08, "lower_mark_eV": -6.1, "upper_mark_eV": -1.0}, "P 3p": {"electrons_per_atom": 3.5, "centre_eV": -4.57, "lower_mark_eV": -6.1, "upper_mark_eV": -1.9}, "F 2p": {"electrons_per_atom": 5.5, "centre_eV": -7.69, "lower_mark_eV": -8.2, "upper_mark_eV": -7.0}}, "states_at_the_fermi_level_per_eV_per_atom": 0.54, "mean_states_per_eV_per_atom_in_ranges_from_the_fermi_level": {"−1.5 to 0 eV": 0.41, "−0.3 to 0 eV": 0.44, "0 to 0.3 eV": 0.48, "0 to 1.5 eV": 0.45}, "shares_at_the_fermi_level_percent": {"La 5d": 43, "Ru 4d": 24, "La 4f": 10, "P 3p": 10, "F 2p": 2, "the rest": 11}, "states_at_the_fermi_level_per_eV_per_atom_of_its_element": {"La 5d": 0.92, "La 4f": 0.22, "Ru 4d": 0.52, "P 3p": 0.22, "F 2p": 0.039}}, "ground_state": {"method": "r²SCAN", "program": "our DFT code", "energy_above_hull_meV_per_atom": 0, "magnetic_order": "ferromagnetic", "kind_of_order_is_decided_in_this_method": false}, "notes_on_the_results": {"notes": ["Within 1.5 eV of the Fermi level the density of states, per eV and atom and averaged over about 0.1 eV, is highest (0.83) at the upper end of that range. Within 1.5 eV of the Fermi level it is lowest (0.092) at +0.75 eV.", "The remaining notes are on the crystal's structure and ground state.", "The magnetic order is undecided, since the lowest states are too close to rank with confidence. DFT often gives a metal weak moments that the real one lacks, so this one's may not be real."]}, "run_times": {"this_property": ["Our DFT code, r²SCAN single point with density of states (8 atoms, 405 k-points, 2,048-point k-mesh for the density of states, spin-polarised): 23 s on 16 vCPUs (AMD EPYC)."]}}